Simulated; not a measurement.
{"formula": "Rb2NiPt2O6", "space_group": "C2/m", "property": "magnetic ground state among collinear orders", "method": {"name": "r²SCAN+U (U = 2.4 eV on Ni)", "program": "dft", "known_error": "On oxides and halides with a U in our tests, it told rightly whether a magnet has a net moment or is an antiferromagnet in 158 of 184, missed measured ordered moments by 0.3 μB on average, and gave an order to 10 of 11 that really have none. Its competing phases and elements may have used any of our builds. Put on one zero, their energies agreed within 0.13 meV per atom in nine of ten, but about one magnetic run in fifty ended in another state."}, "notes": ["The moments are spins alone, and a site's is that within a sphere whose radius is about 0.4 of its atom's shortest bond.", "A label such as O1 counts that element's sites, in the structure's order.", "The values with spin–orbit coupling rest on a further run, with no atom moved and the spins started along c. All the others leave it out.", "In our tests on oxides of divalent Mn or Ni, the gap in r²SCAN with a U was mostly too narrow, by up to 1.8 eV."], "caution": "Some of these results are doubtful; see the notes after them.", "values": {"magnetic_order": "ferromagnetic", "kind_of_order_is_decided_in_this_method": false, "net_moment_μB_per_formula_unit": 2.0, "magnetisation_T": 0.15, "site_moments_μB": {"Ni": 1.69, "O1": 0.04, "O2": 0.04}, "with_spin_orbit": {"sizes_of_spin_moments_μB": {"Ni": 1.69}, "net_spin_moment_μB_per_formula_unit": 2.0}, "without_it_on_the_same_k_points": {"sizes_of_spin_moments_μB": {"Ni": 1.69}, "net_spin_moment_μB_per_formula_unit": 2.0}, "list_of_orders": [{"order": "spins opposed in 2/3 of the Ni–Ni pairs at 5.43 Å, none at 6.51 Å and all at 7.28 Å", "energy_meV_per_magnetic_atom": -0.3}, {"order": "spins opposed in 2/3 of the Ni–Ni pairs at 5.43 Å, all at 6.51 Å and all at 7.28 Å", "energy_meV_per_magnetic_atom": -0.2}, {"order": "spins opposed in 2/3 of the Ni–Ni pairs at 5.43 Å, all at 6.51 Å and none at 7.28 Å", "energy_meV_per_magnetic_atom": -0.2}, {"order": "spins opposed in 2/3 of the Ni–Ni pairs at 5.43 Å, none at 6.51 Å and none at 7.28 Å", "energy_meV_per_magnetic_atom": -0.2}, {"order": "parallel spins", "energy_meV_per_magnetic_atom": 0}]}, "structure": {"cell": {"a": 5.425, "b": 9.421, "c": 6.506, "beta": 105.4}, "sites": [["Rb", "4g", 0, 0.1652, 0], ["Ni", "2c", 0, 0, 0.5], ["Pt", "4h", 0, 0.3338, 0.5], ["O", "4i", 0.2915, 0, 0.3421], ["O", "8j", 0.2198, 0.17, 0.6563]], "relaxed_in": "r²SCAN+U (U = 2.4 eV on Ni)", "starting_structure": "a guess, made by putting other elements into another crystal's structure, and relaxing or resizing it with learned potentials"}, "ground_state": {"method": "r²SCAN+U", "program": "dft", "energy_above_hull_meV_per_atom": 0}, "notes_on_the_results": {"notes": ["By their coarse meshes of k-points, the list's energies can be several meV off.", "The lowest orders that were compared lie within 1 meV per magnetic atom of each other, so in this method the crystal would order only below about 10 K, if at all, unless other pairs of spins couple more strongly.", "The magnetic order is undecided, since the lowest states are too close to rank with confidence. One of them has opposed spins and no net moment, and the values are for another.", "No state is clearly lower than this one, of those found from seven collinear starts. The list's distances and energies, per Ni, are from rougher runs with fewer k-points, on the structure relaxed from parallel spins. With the full k-points, and relaxed only where that promised a gain, the best other state lies 0.3 meV per Ni lower. That is so slight that parallel spins are shown by convention. The gap depends on the order: in r²SCAN+U and on the same k-points, another state, with opposed spins and no net moment, has a gap that is 0.05 eV wider. The list leaves out further states, from 0.0 up."]}}